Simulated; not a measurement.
{"formula": "C20H16F8I4O4", "space_group": "P-1", "property": "relaxed structure and formation energy", "method": {"name": "r²SCAN+rVV10", "program": "dft", "known_error": "On molecular and organic crystals with hydrogen in our tests, none with a Hubbard U, it put 14 formation energies 0.1 eV per atom below their measured enthalpies, and made volumes 5% too small, on average. Its competing phases and elements may have used any of our builds. Put on one zero, their energies agreed within 0.13 meV per atom in nine of ten, but about one magnetic run in fifty ended in another state."}, "notes": ["The values with spin–orbit coupling rest on a further run, with no atom moved. All the others leave it out.", "The hull is built from a list of measured and predicted phases of these elements, in the same method. Most of those were relaxed by a learned potential and then loosely by DFT, which in a few left the potential's cell as it was.", "The formation energy leaves out zero-point energy, which matters with so much hydrogen.", "The cohesive energy is relative to free atoms, and not to free molecules.", "An organic compound can lie far above the hull and still keep, since its bonds change only over high barriers.", "The groups are judged by their atoms' distances, and leave out bonds to metals.", "A label such as C1 counts that element's sites, in the structure's order.", "The formation energy is relative to graphite, H₂ molecules, O₂ molecules, solid I₂ and F₂ molecules.", "Our list of phases has no other structure of this formula, so none was compared.", "In a crystal of molecules, the gap in r²SCAN+rVV10 was typically 35 to 45% narrower than by G₀W₀ in our tests."], "structure": {"cell": {"a": 7.831, "b": 8.091, "c": 10.406, "alpha": 77.54, "beta": 80.06, "gamma": 91}, "sites": [["C", "2i", 0.0417, 0.2199, 0.4414], ["C", "2i", 0.1419, 0.5909, 0.6686], ["C", "2i", 0.1959, 0.2287, 0.5089], ["C", "2i", 0.2315, 0.4957, 0.5691], ["C", "2i", 0.2675, 0.9694, 0.9889], ["C", "2i", 0.3065, 0.1445, 0.9642], ["C", "2i", 0.3257, 0.8827, 0.8896], ["C", "2i", 0.4019, 0.2267, 0.841], ["C", "2i", 0.419, 0.9667, 0.7665], ["C", "2i", 0.457, 0.1393, 0.7421], ["H", "2i", 0.0538, 0.1177, 0.3862], ["H", "2i", 0.0763, 0.8081, 0.4816], ["H", "2i", 0.1337, 0.5156, 0.7703], ["H", "2i", 0.2156, 0.7099, 0.6607], ["H", "2i", 0.209, 0.5522, 0.4683], ["H", "2i", 0.2219, 0.1001, 0.5583], ["H", "2i", 0.3114, 0.282, 0.4351], ["H", "2i", 0.3718, 0.4992, 0.5686], ["O", "2i", 0.0315, 0.3773, 0.3513], ["O", "2i", 0.1624, 0.3245, 0.6092], ["I", "2i", 0.1131, 0.8293, 0.1644], ["I", "2i", 0.2188, 0.2914, 0.1016], ["F", "2i", 0.2934, 0.7161, 0.9086], ["F", "2i", 0.4419, 0.3933, 0.8126], ["F", "2i", 0.4546, 0.7803, 0.3769], ["F", "2i", 0.4721, 0.8831, 0.6707]], "relaxed_in": "r²SCAN+rVV10", "before_relaxation": {"source": "a measured one from the Crystallography Open Database", "space_group": "P-1", "cell": {"a": 8.101, "b": 8.251, "c": 10.754, "alpha": 76.85, "beta": 78, "gamma": 89.41}, "sites": [["C", "2i", 0.0435, 0.2251, 0.4415], ["C", "2i", 0.134, 0.5834, 0.6613], ["C", "2i", 0.1875, 0.234, 0.5037], ["C", "2i", 0.2193, 0.4903, 0.565], ["C", "2i", 0.2645, 0.9671, 0.9851], ["C", "2i", 0.309, 0.1373, 0.9606], ["C", "2i", 0.3194, 0.8855, 0.8887], ["C", "2i", 0.4031, 0.214, 0.8402], ["C", "2i", 0.4139, 0.962, 0.7697], ["C", "2i", 0.4565, 0.1276, 0.7457], ["H", "2i", 0.0574, 0.1348, 0.3966], ["H", "2i", 0.06, 0.7977, 0.4922], ["H", "2i", 0.1316, 0.5173, 0.7487], ["H", "2i", 0.199, 0.6857, 0.6502], ["H", "2i", 0.2033, 0.5439, 0.4784], ["H", "2i", 0.2162, 0.1222, 0.5427], ["H", "2i", 0.2847, 0.2858, 0.438], ["H", "2i", 0.3395, 0.4885, 0.5631], ["O", "2i", 0.0318, 0.3772, 0.3511], ["O", "2i", 0.1493, 0.327, 0.6018], ["I", "2i", 0.1124, 0.835, 0.1601], ["I", "2i", 0.2238, 0.2835, 0.0944], ["F", "2i", 0.2802, 0.7212, 0.908], ["F", "2i", 0.4489, 0.3769, 0.8124], ["F", "2i", 0.4496, 0.7958, 0.3712], ["F", "2i", 0.4637, 0.8779, 0.6759]]}}, "values": {"formation_energy_eV_per_atom": -0.402, "energy_above_hull_meV_per_atom": 384, "cohesive_energy_eV_per_atom": 4.55, "band_gap_eV": 3.41, "gap_is_direct": false, "least_direct_gap_eV": 3.44, "density_g_per_cm3": 2.57, "volume_Å3_per_atom": 12.18, "magnetic_order": "none", "formation_energy_with_spin_orbit_eV_per_atom": -0.401, "band_gap_with_spin_orbit_eV": 3.34, "least_direct_gap_with_spin_orbit_eV": 3.37, "covalent_groups_of_non_metals_per_formula_unit": {"C8H16O4": 1, "C6F4I2": 2}, "dimensions_of_bonding": 0, "is_polar": false, "nearest_neighbours_Å": {"C–H": 1.09, "C–F": 1.33, "C–C": 1.38, "C–O": 1.42, "C–I": 2.09}, "neighbours": {"C1, C2, C3 and C4": "2 H at 1.09 to 1.10 Å (108 to 109° apart), 1 O at 1.42 to 1.43 Å and 1 C at 1.51 Å (O–C–C 108 to 111°)", "C5 and C6": "2 C at 1.39 to 1.40 Å (119° apart) and 1 I at 2.09 Å", "C7, C8, C9 and C10": "1 F at 1.33 to 1.34 Å and 2 C at 1.38 to 1.39 Å", "H1, H2, H3, H4, H5, H6, H7 and H8": "1 C at 1.09 to 1.10 Å", "O1 and O2": "2 C at 1.42 to 1.43 Å (112 to 115° apart)", "I1 and I2": "1 C at 2.09 Å", "F1, F2, F3 and F4": "1 C at 1.33 to 1.34 Å"}, "lowest_mixture_of_other_formulas": [{"formula": "(H3O)(HF)F", "space_group": "P2_1/c", "share_of_atoms": 0.538, "formation_energy_eV_per_atom": -1.46, "structure_is_from": "the Materials Project"}, {"formula": "C", "share_of_atoms": 0.385}, {"formula": "I2", "share_of_atoms": 0.077}], "energy_above_that_mixture_meV_per_atom": 384}, "measured": ["Measured at 295 K: a = 8.101 Å, b = 8.251 Å, c = 10.754 Å, α = 76.85°, β = 78.00° and γ = 89.41° (Wang and Ji, CrystEngComm, 2024; COD 7249319). The relaxed volume is 7.5% smaller. In the measured cell, the relaxed fractional coordinates put every atom but H within 0.15 Å of its measured place, and every H within 0.30 Å. A measured place of H is often rough, above all where it was found with X-rays, which hardly see H and put it too near the atom that it is bonded to."], "notes_on_the_results": {"notes": ["DFT reaches this structure both by itself and after a learned potential has taken the relaxation's first steps. No distortion of lower symmetry was looked for, except any that an order of spins or orbitals brings, so the crystal may be unstable against one.", "Its volume ends 7% smaller than in the measured structure from which it began. The calculation leaves out thermal and zero-point expansion.", "The strongest bonds, judged by their lengths, form separate C₈H₁₆O₄ and C₆I₂F₄ groups, and the shortest contact between those is H–H at 2.25 Å. That joins two of one kind of part, and not parts of different kinds. Between atoms other than H it is O–I at 2.94 Å.", "No moments survive from a start with parallel spins.", "The band gap is indirect, from the zone-boundary point k = (0.5, −0.5, 0) to the zone-boundary point k = (0.5, 0.5, 0.5). The least direct gap lies at a point near k = (0.5, −0.35, 0.26). Here k is in the reciprocal axes of the conventional cell."]}, "run_times": {"relaxation_and_ground_state": ["The learned potential PET-MAD, first guess at the structure, which DFT may not use (52 atoms): 29 s on 4 vCPUs (AMD EPYC).", "r²SCAN+rVV10 single point, 3 runs (52 atoms): from 10 s (12 k-points) to 27 s (18 k-points, spin-polarised) on 16 vCPUs (Intel Xeon), summing to 61 s.", "r²SCAN+rVV10 relaxation, 5 runs (52 atoms): from 17 s (18 k-points, 2 steps) to 53 s (18 k-points, 12 steps) on 16 vCPUs (Intel Xeon), summing to 2.8 min.", "r²SCAN+rVV10 single point with band energies, 3 runs (52 atoms, 18 k-points): from 18 s (bands at 15 k-points) to 56 s (bands at 69 k-points) on 16 vCPUs (Intel Xeon), summing to 1.9 min.", "r²SCAN+rVV10+SOC single point with band energies (52 atoms, 12 k-points, bands at 14 k-points): 37 s on 16 vCPUs (Intel Xeon).", "Together these used 1.7 vCPU-hours."]}}